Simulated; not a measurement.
{"material": "amorphous Al₀.₈Ca₀.₂O₁.₄ on GaP", "family": "amorphous insulators on silicon, germanium and other cubic channels", "design": {"channel": "GaP", "host": "Al", "guest": "Ca", "share": 0.2, "nitrogen": 0}, "what": "one periodic stack of amorphous Al₀.₈Ca₀.₂O₁.₄ and GaP(001), with two interfaces", "formula": "Al48Ca12Ga48O96P40", "method": "A stack is periodic, with two abrupt interfaces on GaP(001), and has no native oxide, interlayer, hydrogen or fixed charge. Both of the channel's faces end in Ga. The insulator has just enough extra anions to take the electrons of the faces' cut bonds. The insulator was melted and quenched between the faces by the learned potential PET-MAD, with every mass set to 25 u, under restraints that keep the channel whole, its back bonds free of anions, the anions apart and the film unpolarised. Then r²SCAN relaxed it for up to about eight steps at one k-point, with the channel's inner planes held, and lined up the two sides by the potentials at their atoms. The insulator's edges are medians over 6 cells of the glass alone, which PET-MAD quenched and r²SCAN relaxed. They are from PBE0 with 1/ε∞ of exact exchange, in one snapshot of PET-MAD's zero-point and 300 K vibrations. The channel's edges are HSE06's at r²SCAN's lattice, with the valence edge raised as spin–orbit coupling raises r²SCAN's. The code is our DFT code, but for the channel's lattice and spin–orbit shift and the glass's ε∞, which are VASP's.", "check_against_measurements": {"summary": "This method failed its check, against internal photoemission from one group on 12 channels and photoemission from seven groups on silicon. Between channels, a change in the insulator's conduction edge over the channel's valence edge was 0.68 eV off (root mean square), where 0.5 was allowed and predicting no change gives 0.70. A change of insulator was 0.69 eV off for electrons, against 0.64, and 0.87 for holes, against 0.92. Without silica, both were about twice as far off as predicting no change. Against internal photoemission, the conduction edges of insulators other than silica lay 0.5 eV too low on silicon, on average, and 0.5 eV too high on germanium. Barriers for holes were 0.7 eV too high on average, and Al₂O₃'s and HfO₂'s on silicon 0.9 to 2.3 eV too high. Nine of the alloy channels weren't compared, SiGe among them. The channel's gap, which the barrier for electrons subtracts, is unchecked, as are the density, the permittivity and the bonds.", "properties": {}}, "caveats": ["The potential feels no long-range field, and it sets where the ions near the interface end up, and so the interface's dipole. Melting eight pairs again in r²SCAN moved their mean barriers by up to 0.7 eV, and the standard errors leave that out.", "A stack has a gap if r²SCAN gives it over 0.3 eV at its one k-point. The others are averaged in, and the mean is unsound if they are the majority.", "By our own rule, a cell is partly crystallised if its cations' strongest Bragg peak is over half a perfect crystal's. Glassy ones have 0.15 to 0.4 of it, and some lie between.", "The hybrid's gaps of these glasses can miss those of real films by about 2 eV either way. Silica's is 9.9 eV against a measured 8.9 (Afanas'ev and Stesmans, 2000)."], "against_photoemission": "This very pair wasn't compared. In the check's Al₂O₃ on GaP, the insulator's conduction edge over the channel's valence edge is 0.21 eV below one group's measured value, and the barrier for holes is 1.27 eV above what follows from that group's gap of the insulator. This design may miss by another amount.", "this_stack": {"electron_barrier_ev": 2.28, "hole_barrier_ev": 2.471, "r2scan_gap_at_one_k_point_ev": 2.161}, "mean_of_all_stacks": {"electron_barrier_ev": 1.882, "hole_barrier_ev": 2.866, "percent_with_a_gap": 100.0}, "partly_crystallised": false, "strongest_bragg_peak_of_the_cations": 0.258, "mean_atom_of_the_channel_faces": {"bonds_to_insulator_anions": 2.0, "bonds_to_insulator_cations": 0.125, "bonds_along_the_face": 0.0, "share_with_under_four_bonds": 0.0}, "largest_force_left_ev_angstrom": 0.115, "quench_ps": 13.8, "structure_from_learned_potential": {"lattice_angstrom": [[10.9, 0.0, 0.0], [0.0, 10.9, 0.0], [0.0, 0.0, 33.236]], "sites_fractional": [["Ga", 0.022, 0.0059, 0.4115], ["Ga", 0.242, 0.2341, 0.4046], ["Ga", 0.9642, 0.4667, 0.4058], ["Ga", 0.2862, 0.7698, 0.4157], ["Ga", 0.5204, 0.006, 0.4084], ["Ga", 0.7474, 0.2372, 0.4083], ["Ga", 0.4715, 0.4746, 0.41], ["Ga", 0.7965, 0.7843, 0.4147], ["P", 0.1196, 0.3708, 0.3689], ["P", 0.3812, 0.1183, 0.3679], ["P", 0.1385, 0.871, 0.3722], ["P", 0.378, 0.6266, 0.3707], ["P", 0.6181, 0.3682, 0.3701], ["P", 0.8841, 0.1201, 0.3699], ["P", 0.6405, 0.8722, 0.3715], ["P", 0.8679, 0.626, 0.3681], ["Ga", 0.9982, 0.248, 0.3271], ["Ga", 0.2504, 0.9961, 0.328], ["Ga", 0.0025, 0.7491, 0.3295], ["Ga", 0.2488, 0.5031, 0.3291], ["Ga", 0.4983, 0.2494, 0.3271], ["Ga", 0.7546, 0.0003, 0.3283], ["Ga", 0.5059, 0.7489, 0.3294], ["Ga", 0.7429, 0.4994, 0.3284], ["P", 0.125, 0.125, 0.287], ["P", 0.375, 0.375, 0.287], ["P", 0.125, 0.625, 0.287], ["P", 0.375, 0.875, 0.287], ["P", 0.625, 0.125, 0.287], ["P", 0.875, 0.375, 0.287], ["P", 0.625, 0.625, 0.287], ["P", 0.875, 0.875, 0.287], ["Ga", 0.0, 0.0, 0.246], ["Ga", 0.25, 0.25, 0.246], ["Ga", 0.0, 0.5, 0.246], ["Ga", 0.25, 0.75, 0.246], ["Ga", 0.5, 0.0, 0.246], ["Ga", 0.75, 0.25, 0.246], ["Ga", 0.5, 0.5, 0.246], ["Ga", 0.75, 0.75, 0.246], ["P", 0.125, 0.375, 0.205], ["P", 0.375, 0.125, 0.205], ["P", 0.125, 0.875, 0.205], ["P", 0.375, 0.625, 0.205], ["P", 0.625, 0.375, 0.205], ["P", 0.875, 0.125, 0.205], ["P", 0.625, 0.875, 0.205], ["P", 0.875, 0.625, 0.205], ["Ga", 0.0, 0.25, 0.164], ["Ga", 0.25, 0.0, 0.164], ["Ga", 0.0, 0.75, 0.164], ["Ga", 0.25, 0.5, 0.164], ["Ga", 0.5, 0.25, 0.164], ["Ga", 0.75, 0.0, 0.164], ["Ga", 0.5, 0.75, 0.164], ["Ga", 0.75, 0.5, 0.164], ["P", 0.125, 0.125, 0.123], ["P", 0.375, 0.375, 0.123], ["P", 0.125, 0.625, 0.123], ["P", 0.375, 0.875, 0.123], ["P", 0.625, 0.125, 0.123], ["P", 0.875, 0.375, 0.123], ["P", 0.625, 0.625, 0.123], ["P", 0.875, 0.875, 0.123], ["Ga", 0.9968, 0.0058, 0.0833], ["Ga", 0.25, 0.248, 0.0818], ["Ga", 0.0054, 0.5033, 0.0784], ["Ga", 0.2489, 0.7481, 0.0815], ["Ga", 0.5098, 0.9927, 0.0841], ["Ga", 0.7522, 0.2505, 0.0834], ["Ga", 0.5072, 0.4955, 0.0839], ["Ga", 0.7511, 0.7486, 0.0805], ["P", 0.1353, 0.3733, 0.036], ["P", 0.3864, 0.1187, 0.0475], ["P", 0.117, 0.8833, 0.0428], ["P", 0.3876, 0.6196, 0.0437], ["P", 0.6328, 0.3749, 0.0424], ["P", 0.8777, 0.1337, 0.0413], ["P", 0.6307, 0.8763, 0.0372], ["P", 0.8829, 0.6446, 0.0354], ["Ga", 0.9912, 0.2605, 0.9972], ["Ga", 0.2733, 0.9801, 0.0085], ["Ga", 0.9827, 0.8106, 0.992], ["Ga", 0.3018, 0.4709, 0.0012], ["Ga", 0.5115, 0.2353, 0.0051], ["Ga", 0.7485, 0.024, 0.9989], ["Ga", 0.4865, 0.7581, 0.0], ["Ga", 0.7692, 0.4918, 0.0047], ["O", 0.4712, 0.3848, 0.6197], ["O", 0.8556, 0.8004, 0.5479], ["Al", 0.5445, 0.2503, 0.6022], ["O", 0.7711, 0.4275, 0.8321], ["O", 0.6598, 0.0178, 0.8922], ["Al", 0.8273, 0.4172, 0.9293], ["Al", 0.6751, 0.3369, 0.803], ["Al", 0.3832, 0.2784, 0.7899], ["O", 0.9188, 0.4815, 0.8928], ["O", 0.5975, 0.2824, 0.6958], ["Ca", 0.4024, 0.4128, 0.9164], ["Al", 0.7704, 0.677, 0.7142], ["Al", 0.6532, 0.1312, 0.6813], ["Al", 0.4263, 0.8992, 0.4902], ["Al", 0.0893, 0.6326, 0.4768], ["O", 0.8427, 0.3649, 0.4285], ["O", 0.7462, 0.9116, 0.8214], ["Al", 0.8759, 0.8576, 0.7814], ["O", 0.0088, 0.9246, 0.663], ["O", 0.1271, 0.098, 0.6095], ["Al", 0.4238, 0.3027, 0.7018], ["O", 0.2301, 0.6824, 0.4578], ["Al", 0.1688, 0.3075, 0.7355], ["O", 0.3352, 0.8293, 0.9846], ["Ca", 0.9547, 0.1068, 0.7324], ["O", 0.7202, 0.1849, 0.8288], ["Al", 0.7716, 0.3417, 0.5397], ["Al", 0.8611, 0.9219, 0.6806], ["O", 0.497, 0.7879, 0.6403], ["O", 0.0351, 0.3078, 0.8397], ["Al", 0.9058, 0.4547, 0.7564], ["O", 0.1229, 0.9977, 0.9107], ["O", 0.2585, 0.6473, 0.6145], ["O", 0.229, 0.2683, 0.5015], ["Ca", 0.5925, 0.8738, 0.7651], ["O", 0.3284, 0.4775, 0.5042], ["Al", 0.4367, 0.1201, 0.5259], ["Al", 0.1449, 0.5419, 0.6085], ["Al", 0.6495, 0.7585, 0.6297], ["O", 0.9821, 0.5044, 0.7973], ["O", 0.8097, 0.0827, 0.6788], ["Al", 0.6696, 0.1795, 0.8825], ["O", 0.6616, 0.3442, 0.5792], ["Al", 0.8915, 0.3562, 0.8592], ["O", 0.404, 0.1446, 0.6711], ["O", 0.5436, 0.0069, 0.5074], ["Al", 0.1298, 0.9433, 0.6307], ["Ca", 0.2543, 0.2636, 0.6275], ["Al", 0.4871, 0.5955, 0.7135], ["O", 0.2323, 0.7129, 0.7697], ["Ca", 0.3643, 0.5551, 0.7917], ["O", 0.3532, 0.3511, 0.4284], ["Al", 0.877, 0.8415, 0.4909], ["O", 0.5175, 0.826, 0.8621], ["Al", 0.3407, 0.7448, 0.6444], ["O", 0.8972, 0.0632, 0.8801], ["O", 0.0789, 0.5012, 0.5116], ["O", 0.6304, 0.1414, 0.6287], ["O", 0.6571, 0.613, 0.6075], ["O", 0.4088, 0.8938, 0.4367], ["O", 0.2987, 0.7736, 0.9067], ["O", 0.8205, 0.3731, 0.6706], ["Al", 0.954, 0.4888, 0.5476], ["O", 0.0172, 0.6102, 0.5783], ["O", 0.7571, 0.3769, 0.755], ["O", 0.9156, 0.8973, 0.4392], ["O", 0.5296, 0.5311, 0.4584], ["O", 0.8046, 0.5016, 0.525], ["O", 0.4451, 0.4495, 0.7272], ["O", 0.5447, 0.7541, 0.9458], ["Al", 0.3743, 0.1702, 0.8741], ["Al", 0.45, 0.7297, 0.8961], ["O", 0.437, 0.152, 0.5772], ["Al", 0.2384, 0.7198, 0.9534], ["Ca", 0.1288, 0.0972, 0.8152], ["O", 0.8816, 0.9123, 0.7321], ["O", 0.135, 0.162, 0.7526], ["Al", 0.115, 0.4391, 0.8182], ["O", 0.6171, 0.1193, 0.9782], ["Al", 0.6799, 0.0895, 0.4892], ["O", 0.352, 0.0186, 0.8883], ["O", 0.8794, 0.0528, 0.5826], ["O", 0.8785, 0.3782, 0.9783], ["O", 0.7598, 0.7861, 0.6715], ["O", 0.78, 0.9714, 0.508], ["O", 0.9792, 0.7617, 0.8073], ["Al", 0.5699, 0.4859, 0.5906], ["O", 0.1861, 0.5792, 0.8339], ["Ca", 0.8417, 0.2214, 0.6203], ["O", 0.0586, 0.0667, 0.5186], ["O", 0.277, 0.8943, 0.6426], ["O", 0.7848, 0.2868, 0.9004], ["O", 0.5171, 0.2277, 0.8916], ["O", 0.077, 0.8833, 0.582], ["Al", 0.3699, 0.3379, 0.4806], ["O", 0.1938, 0.4113, 0.5801], ["O", 0.9748, 0.5781, 0.4458], ["O", 0.185, 0.8715, 0.8364], ["O", 0.8898, 0.5649, 0.7156], ["Al", 0.6971, 0.4061, 0.7037], ["O", 0.2659, 0.251, 0.9044], ["O", 0.0253, 0.7588, 0.5037], ["O", 0.2382, 0.3791, 0.7827], ["O", 0.7186, 0.5274, 0.9495], ["Al", 0.9678, 0.0336, 0.9251], ["O", 0.3761, 0.9278, 0.7399], ["Ca", 0.8617, 0.6235, 0.8415], ["O", 0.2607, 0.3268, 0.6934], ["O", 0.4809, 0.6971, 0.7562], ["O", 0.413, 0.2003, 0.7459], ["Al", 0.7851, 0.9424, 0.5625], ["O", 0.5331, 0.5437, 0.5432], ["O", 0.7574, 0.7398, 0.7626], ["Al", 0.6486, 0.6433, 0.92], ["Al", 0.4464, 0.5902, 0.5018], ["Al", 0.1392, 0.7326, 0.8122], ["Al", 0.9574, 0.4515, 0.6815], ["Ca", 0.7554, 0.5279, 0.4616], ["Al", 0.8274, 0.054, 0.8332], ["Al", 0.0356, 0.0432, 0.5687], ["O", 0.7365, 0.2267, 0.5067], ["Ca", 0.6633, 0.7029, 0.5414], ["Al", 0.1807, 0.1122, 0.4913], ["O", 0.7639, 0.7391, 0.4682], ["O", 0.8882, 0.9463, 0.966], ["Al", 0.4235, 0.0627, 0.7175], ["Ca", 0.4946, 0.0004, 0.9353], ["O", 0.5152, 0.3604, 0.8052], ["O", 0.1462, 0.1163, 0.4375], ["O", 0.5824, 0.0229, 0.7127], ["O", 0.014, 0.3681, 0.7262], ["O", 0.6475, 0.1069, 0.4358], ["O", 0.7393, 0.7364, 0.8891], ["Al", 0.34, 0.7749, 0.7383], ["O", 0.9156, 0.342, 0.5661], ["O", 0.3574, 0.6826, 0.6938], ["O", 0.4144, 0.356, 0.9809], ["O", 0.458, 0.752, 0.5071], ["O", 0.3159, 0.0233, 0.5054], ["Ca", 0.4647, 0.9908, 0.6245], ["O", 0.9345, 0.0285, 0.796], ["O", 0.2875, 0.5665, 0.9556], ["O", 0.6471, 0.5684, 0.7016], ["O", 0.0391, 0.1684, 0.9523], ["Al", 0.0101, 0.7597, 0.5577], ["Al", 0.67, 0.8715, 0.8678], ["Al", 0.1937, 0.1363, 0.9321], ["O", 0.4796, 0.243, 0.4975], ["Al", 0.2007, 0.4102, 0.5288], ["O", 0.2986, 0.0795, 0.9662], ["O", 0.0844, 0.7481, 0.9558], ["O", 0.6688, 0.8743, 0.5913], ["Al", 0.236, 0.9094, 0.8831], ["O", 0.3275, 0.1797, 0.8254], ["O", 0.0673, 0.4726, 0.6475], ["O", 0.515, 0.5821, 0.895]]}, "structure_after_r2scan": {"lattice_angstrom": [[10.9, 0.0, 0.0], [0.0, 10.9, 0.0], [0.0, 0.0, 33.236]], "sites_fractional": [["Ga", 0.0168, 0.0063, 0.4114], ["Ga", 0.2371, 0.2341, 0.4048], ["Ga", 0.9592, 0.4669, 0.4054], ["Ga", 0.2811, 0.7699, 0.4155], ["Ga", 0.5161, 0.0048, 0.4081], ["Ga", 0.7423, 0.2372, 0.4084], ["Ga", 0.4644, 0.4751, 0.4102], ["Ga", 0.7944, 0.7811, 0.4135], ["P", 0.1166, 0.3713, 0.3688], ["P", 0.3782, 0.1191, 0.3682], ["P", 0.1352, 0.8723, 0.372], ["P", 0.3751, 0.6279, 0.3704], ["P", 0.6137, 0.3696, 0.3703], ["P", 0.8804, 0.1208, 0.3697], ["P", 0.6376, 0.8714, 0.3711], ["P", 0.867, 0.6262, 0.3667], ["Ga", 0.9967, 0.2472, 0.3272], ["Ga", 0.2496, 0.9961, 0.328], ["Ga", 0.0026, 0.7496, 0.3292], ["Ga", 0.2477, 0.5022, 0.3292], ["Ga", 0.4968, 0.2486, 0.3273], ["Ga", 0.7528, 0.9993, 0.3283], ["Ga", 0.5048, 0.7487, 0.3293], ["Ga", 0.7412, 0.498, 0.3283], ["P", 0.125, 0.125, 0.287], ["P", 0.375, 0.375, 0.287], ["P", 0.125, 0.625, 0.287], ["P", 0.375, 0.875, 0.287], ["P", 0.625, 0.125, 0.287], ["P", 0.875, 0.375, 0.287], ["P", 0.625, 0.625, 0.287], ["P", 0.875, 0.875, 0.287], ["Ga", 0.0, 0.0, 0.246], ["Ga", 0.25, 0.25, 0.246], ["Ga", 0.0, 0.5, 0.246], ["Ga", 0.25, 0.75, 0.246], ["Ga", 0.5, 0.0, 0.246], ["Ga", 0.75, 0.25, 0.246], ["Ga", 0.5, 0.5, 0.246], ["Ga", 0.75, 0.75, 0.246], ["P", 0.125, 0.375, 0.205], ["P", 0.375, 0.125, 0.205], ["P", 0.125, 0.875, 0.205], ["P", 0.375, 0.625, 0.205], ["P", 0.625, 0.375, 0.205], ["P", 0.875, 0.125, 0.205], ["P", 0.625, 0.875, 0.205], ["P", 0.875, 0.625, 0.205], ["Ga", 0.0, 0.25, 0.164], ["Ga", 0.25, 0.0, 0.164], ["Ga", 0.0, 0.75, 0.164], ["Ga", 0.25, 0.5, 0.164], ["Ga", 0.5, 0.25, 0.164], ["Ga", 0.75, 0.0, 0.164], ["Ga", 0.5, 0.75, 0.164], ["Ga", 0.75, 0.5, 0.164], ["P", 0.125, 0.125, 0.123], ["P", 0.375, 0.375, 0.123], ["P", 0.125, 0.625, 0.123], ["P", 0.375, 0.875, 0.123], ["P", 0.625, 0.125, 0.123], ["P", 0.875, 0.375, 0.123], ["P", 0.625, 0.625, 0.123], ["P", 0.875, 0.875, 0.123], ["Ga", 0.9948, 0.0066, 0.0831], ["Ga", 0.2482, 0.2486, 0.0811], ["Ga", 0.0045, 0.503, 0.078], ["Ga", 0.2477, 0.7485, 0.0811], ["Ga", 0.5065, 0.9948, 0.0833], ["Ga", 0.7506, 0.2514, 0.0834], ["Ga", 0.5038, 0.4983, 0.0836], ["Ga", 0.7488, 0.7499, 0.0802], ["P", 0.1302, 0.3711, 0.0348], ["P", 0.3815, 0.118, 0.0456], ["P", 0.1122, 0.8807, 0.0426], ["P", 0.3826, 0.6189, 0.0422], ["P", 0.6278, 0.3744, 0.0428], ["P", 0.872, 0.1321, 0.0409], ["P", 0.6231, 0.8741, 0.0366], ["P", 0.8801, 0.6434, 0.0354], ["Ga", 0.981, 0.2598, 0.9958], ["Ga", 0.2624, 0.9807, 0.007], ["Ga", 0.9759, 0.8067, 0.992], ["Ga", 0.2971, 0.4681, 0.9995], ["Ga", 0.5082, 0.2377, 0.0039], ["Ga", 0.739, 0.0216, 0.9988], ["Ga", 0.4767, 0.7591, 0.9975], ["Ga", 0.7624, 0.4927, 0.0051], ["O", 0.458, 0.3857, 0.6196], ["O", 0.8444, 0.8001, 0.5461], ["Al", 0.528, 0.2499, 0.6024], ["O", 0.7336, 0.4311, 0.8312], ["O", 0.6302, 0.0105, 0.8924], ["Al", 0.8054, 0.4156, 0.9296], ["Al", 0.6467, 0.333, 0.8024], ["Al", 0.3518, 0.2682, 0.7886], ["O", 0.8852, 0.4835, 0.8912], ["O", 0.5699, 0.2793, 0.6964], ["Ca", 0.3882, 0.4049, 0.9131], ["Al", 0.7429, 0.6787, 0.7147], ["Al", 0.6234, 0.1255, 0.6826], ["Al", 0.4175, 0.9012, 0.4897], ["Al", 0.0797, 0.632, 0.4764], ["O", 0.8382, 0.3653, 0.4275], ["O", 0.7341, 0.915, 0.8219], ["Al", 0.8573, 0.8577, 0.7818], ["O", 0.9769, 0.9147, 0.657], ["O", 0.1046, 0.0989, 0.6092], ["Al", 0.3968, 0.3023, 0.7007], ["O", 0.2201, 0.6812, 0.4564], ["Al", 0.1403, 0.301, 0.7316], ["O", 0.3254, 0.8304, 0.9824], ["Ca", 0.9102, 0.1212, 0.7378], ["O", 0.7102, 0.1843, 0.8291], ["Al", 0.7591, 0.3396, 0.5397], ["Al", 0.8402, 0.9219, 0.6818], ["O", 0.4754, 0.79, 0.6368], ["O", 0.9934, 0.3096, 0.8389], ["Al", 0.8785, 0.4523, 0.755], ["O", 0.1032, 0.99, 0.9093], ["O", 0.2374, 0.6494, 0.6135], ["O", 0.2214, 0.271, 0.5011], ["Ca", 0.5633, 0.8636, 0.7743], ["O", 0.3164, 0.4812, 0.5048], ["Al", 0.4273, 0.1241, 0.5239], ["Al", 0.1245, 0.5427, 0.6087], ["Al", 0.6302, 0.7602, 0.6293], ["O", 0.9544, 0.5049, 0.7954], ["O", 0.7818, 0.0806, 0.6815], ["Al", 0.6508, 0.1707, 0.8825], ["O", 0.6472, 0.3407, 0.5787], ["Al", 0.8529, 0.3572, 0.8583], ["O", 0.3796, 0.1422, 0.6689], ["O", 0.5344, 0.0104, 0.5058], ["Al", 0.1061, 0.9424, 0.6294], ["Ca", 0.2323, 0.2595, 0.6263], ["Al", 0.4608, 0.5963, 0.7135], ["O", 0.1994, 0.7061, 0.7668], ["Ca", 0.3304, 0.5445, 0.7882], ["O", 0.3449, 0.3542, 0.4281], ["Al", 0.8674, 0.8404, 0.4898], ["O", 0.5068, 0.8145, 0.8536], ["Al", 0.3198, 0.7478, 0.643], ["O", 0.8653, 0.059, 0.8841], ["O", 0.0661, 0.4992, 0.5107], ["O", 0.6091, 0.1388, 0.6295], ["O", 0.6427, 0.6126, 0.6083], ["O", 0.403, 0.8941, 0.436], ["O", 0.2867, 0.7668, 0.9042], ["O", 0.792, 0.3743, 0.6694], ["Al", 0.9419, 0.4856, 0.5472], ["O", 0.0017, 0.6105, 0.5768], ["O", 0.7314, 0.3706, 0.7543], ["O", 0.9095, 0.8963, 0.4379], ["O", 0.5186, 0.5294, 0.4593], ["O", 0.7921, 0.4996, 0.5247], ["O", 0.4151, 0.4504, 0.726], ["O", 0.5308, 0.7573, 0.943], ["Al", 0.3527, 0.1572, 0.8705], ["Al", 0.4382, 0.7284, 0.8913], ["O", 0.4231, 0.1544, 0.5753], ["Al", 0.2303, 0.7166, 0.9518], ["Ca", 0.1561, 0.0233, 0.7906], ["O", 0.8709, 0.9136, 0.7327], ["O", 0.1055, 0.1507, 0.7423], ["Al", 0.0811, 0.4284, 0.8169], ["O", 0.6103, 0.1193, 0.9774], ["Al", 0.6725, 0.0902, 0.4881], ["O", 0.3336, 0.0069, 0.887], ["O", 0.8613, 0.0555, 0.5801], ["O", 0.8675, 0.3782, 0.9775], ["O", 0.7338, 0.7883, 0.6728], ["O", 0.7698, 0.9702, 0.5062], ["O", 0.9567, 0.7572, 0.8076], ["Al", 0.5576, 0.4849, 0.5911], ["O", 0.1614, 0.5653, 0.8316], ["Ca", 0.8207, 0.2158, 0.6215], ["O", 0.0475, 0.0724, 0.5174], ["O", 0.2541, 0.8963, 0.6421], ["O", 0.7551, 0.2874, 0.9011], ["O", 0.4951, 0.2169, 0.8886], ["O", 0.064, 0.8869, 0.579], ["Al", 0.3618, 0.3441, 0.4805], ["O", 0.1747, 0.4119, 0.5801], ["O", 0.966, 0.5798, 0.4448], ["O", 0.1725, 0.8521, 0.8347], ["O", 0.8611, 0.5645, 0.7151], ["Al", 0.6694, 0.404, 0.7032], ["O", 0.248, 0.2433, 0.9003], ["O", 0.0162, 0.7591, 0.5025], ["O", 0.2061, 0.3644, 0.7812], ["O", 0.7016, 0.5285, 0.9515], ["Al", 0.951, 0.0283, 0.9257], ["O", 0.3219, 0.9333, 0.7409], ["Ca", 0.8305, 0.6223, 0.8394], ["O", 0.2353, 0.3281, 0.6905], ["O", 0.4491, 0.6977, 0.7566], ["O", 0.3771, 0.197, 0.7433], ["Al", 0.7713, 0.9404, 0.5609], ["O", 0.522, 0.543, 0.5435], ["O", 0.7329, 0.7432, 0.7632], ["Al", 0.6327, 0.6411, 0.92], ["Al", 0.4361, 0.5921, 0.5025], ["Al", 0.1131, 0.7161, 0.8113], ["Al", 0.929, 0.4538, 0.6803], ["Ca", 0.7458, 0.525, 0.4611], ["Al", 0.8237, 0.0546, 0.8341], ["Al", 0.0183, 0.0467, 0.5671], ["O", 0.7282, 0.2291, 0.5044], ["Ca", 0.6563, 0.6972, 0.5424], ["Al", 0.1717, 0.1154, 0.4909], ["O", 0.7576, 0.7362, 0.4662], ["O", 0.8779, 0.9413, 0.9672], ["Al", 0.3903, 0.0582, 0.7155], ["Ca", 0.4722, 0.0056, 0.9365], ["O", 0.4852, 0.3481, 0.8037], ["O", 0.1404, 0.1173, 0.4368], ["O", 0.5482, 0.0169, 0.7139], ["O", 0.9858, 0.366, 0.7244], ["O", 0.6428, 0.1059, 0.4344], ["O", 0.7211, 0.7352, 0.8886], ["Al", 0.3093, 0.774, 0.7374], ["O", 0.9016, 0.34, 0.5664], ["O", 0.3371, 0.6876, 0.6925], ["O", 0.4097, 0.3544, 0.9784], ["O", 0.4473, 0.7538, 0.5068], ["O", 0.3068, 0.0255, 0.5039], ["Ca", 0.4403, 0.9915, 0.6221], ["O", 0.9307, 0.02, 0.7978], ["O", 0.277, 0.5631, 0.9545], ["O", 0.6203, 0.568, 0.7028], ["O", 0.0229, 0.1645, 0.951], ["Al", 0.9987, 0.76, 0.5563], ["Al", 0.6541, 0.87, 0.8672], ["Al", 0.1741, 0.1316, 0.929], ["O", 0.4715, 0.2463, 0.4955], ["Al", 0.189, 0.4117, 0.5288], ["O", 0.2783, 0.082, 0.9647], ["O", 0.0769, 0.7487, 0.9548], ["O", 0.6564, 0.8706, 0.5897], ["Al", 0.2148, 0.9006, 0.8817], ["O", 0.307, 0.1544, 0.821], ["O", 0.0397, 0.4782, 0.6467], ["O", 0.5007, 0.5797, 0.8943]]}, "definitions": "The barrier for holes is the channel's valence edge less the insulator's, and that for electrons is the insulator's conduction edge less the channel's. By our own rule, the glass's valence edge passes over one filled level for every 20 anions, which in oxides usually puts it 0.2 to 0.7 eV under the highest, and with nitrogen can put it further. Its conduction edge passes over up to as many empty levels that are spread over fewer than ten atoms.", "run_times": ["r²SCAN and HSE06 on the channel's crystal in our DFT code (8 atoms): 15 s on 16 vCPUs (AMD EPYC).", "melt, quench and vibrations of the glass with PET-MAD, 6 runs (120 atoms): 2,624 to 3,227 s each on 4 vCPUs (AMD EPYC).", "r²SCAN relaxation of the glass in our DFT code, 6 runs (120 atoms): 98 to 275 s each on 16 vCPUs (AMD EPYC).", "levels of the glass in our DFT code, once with HSE06 and twice with dielectric-dependent PBE0, 6 runs (120 atoms): 168 to 495 s each on 16 vCPUs (AMD EPYC, Intel Xeon).", "melt and quench of the insulator on the channel with PET-MAD, 10 runs (244 atoms): 553 to 1,349 s each on 16 vCPUs (AMD EPYC, Intel Xeon).", "r²SCAN relaxation of the stack in our DFT code, 10 runs (244 atoms): 131 to 268 s each on 16 vCPUs (AMD EPYC, Intel Xeon)."]}